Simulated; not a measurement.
{"formula": "Cr3Mn3P2", "space_group": "C2", "property": "magnetic ground state among collinear orders", "method": {"name": "r²SCAN", "program": "dft", "known_error": "On metals of V to Ni other than oxides and halides in our tests, it told rightly whether a magnet has a net moment or is an antiferromagnet in 82 of 96, made strong magnets' net moments 14% too large on average, and gave moments to 13 of 22 that have no magnetic order. Its competing phases and elements may have used any of our builds. Put on one zero, their energies agreed within 0.13 meV per atom in nine of ten, but about one magnetic run in fifty ended in another state."}, "notes": ["The moments are spins alone, and a site's is that within a sphere whose radius is about 0.4 of its atom's shortest bond.", "A label such as Cr1 counts that element's sites, in the structure's order.", "r²SCAN puts the magnetic metals Cr, Fe and Co too low in energy beside many of their compounds, so one that has been made can seem unstable, most of all where that element is among its competing phases.", "Plain r²SCAN's moments in the antiferromagnetic metals that we tested were about right where the measured ones are large, but 1 to 2 μB too high where those are about 2 μB or less. Plain r²SCAN also gives moments, small or large, to many metals that have no magnetic order.", "r²SCAN's large moments on Cr or Mn made several metals' volumes over 5% too large in our tests."], "caution": "Some of these results are doubtful; see the notes after them.", "structure": {"cell": {"a": 13.433, "b": 4.736, "c": 9.384, "beta": 134.58}, "sites": [["Cr", "4c", 0.0813, 0, 0.4707], ["Cr", "4c", 0.1111, 0.4653, 0.6919], ["Cr", "4c", 0.2112, 0.9881, 0.8779], ["Mn", "4c", 0.0399, 0.2274, 0.8996], ["Mn", "4c", 0.1398, 0.7469, 0.174], ["Mn", "4c", 0.1657, 0.4755, 0.4515], ["P", "4c", 0.0487, 0.7222, 0.8445], ["P", "4c", 0.2043, 0.2494, 0.2537]], "relaxed_in": "r²SCAN", "starting_structure": "a calculated one from the Materials Project"}, "values": {"magnetic_order": "antiferromagnetic", "kind_of_order_is_decided_in_this_method": true, "net_moment_μB_per_formula_unit": 0.0, "site_moments_μB": {"Cr1": [2.94, -2.94], "Cr2": [2.91, -2.91], "Cr3": [2.61, -2.61], "Mn1": [3.24, -3.24], "Mn2": [3.07, -3.07], "Mn3": [3.21, -3.21]}, "list_of_orders": [{"order": "the ground state's order (spins opposed in all of the Cr1–Mn3 pairs at 2.48 Å, none of the Cr3–Mn2 pairs at 2.65 Å, all of the Cr3–Mn1 pairs at 2.65 Å, all of the Mn2–Mn2 pairs at 2.66 Å and all of the Cr2–Cr2 pairs at 2.74 Å)", "energy_meV_per_magnetic_atom": -41}, {"order": "spins opposed in all of the Cr1–Mn3 pairs at 2.48 Å, all of the Cr3–Mn2 pairs at 2.65 Å, all of the Cr3–Mn1 pairs at 2.65 Å, all of the Mn2–Mn2 pairs at 2.66 Å and all of the Cr2–Cr2 pairs at 2.74 Å", "energy_meV_per_magnetic_atom": -28}, {"order": "spins opposed in all of the Cr1–Mn3 pairs at 2.48 Å, none of the Cr3–Mn2 pairs at 2.65 Å, all of the Cr3–Mn1 pairs at 2.65 Å, none of the Mn2–Mn2 pairs at 2.66 Å and all of the Cr2–Cr2 pairs at 2.74 Å", "energy_meV_per_magnetic_atom": -17.6}, {"order": "spins opposed in all of the Cr1–Mn3 pairs at 2.48 Å, all of the Cr3–Mn2 pairs at 2.65 Å, all of the Cr3–Mn1 pairs at 2.65 Å, none of the Mn2–Mn2 pairs at 2.66 Å and none of the Cr2–Cr2 pairs at 2.74 Å", "energy_meV_per_magnetic_atom": 0}]}, "ground_state": {"method": "r²SCAN", "program": "dft", "energy_above_hull_meV_per_atom": 52}, "notes_on_the_results": {"notes": ["By their coarse meshes of k-points, the list's energies can be several meV off.", "Spins are opposed in all of the Cr2–Cr3 pairs at 2.58 Å and in all of the Cr1–Mn3 pairs at 2.58 Å.", "This is the lowest state found from 51 collinear starts. The list's distances and energies, per Cr or Mn atom, are from rougher runs with fewer k-points, on the structure relaxed from parallel spins. With the two compared states relaxed and with the full k-points, this state lies 70 meV per Cr or Mn atom below the state that parallel spins led to. Some spins of a parallel start turned over by themselves, so there is no relaxed parallel state to compare with. The list leaves out further states, from −13.6 up."]}}